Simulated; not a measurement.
{"formula": "Ag5Co2F12", "space_group": "C2/m", "property": "lattice thermal conductivity", "of": {"temperature_K": 300}, "method": {"name": "harmonic phonons by finite displacements in r²SCAN+U", "program": "Our DFT code for the forces and phonopy 4.13 for the interpolation, with our own scripts for the force constants and sums", "known_error": "In our tests of r²SCAN, 11 of 136 crystals with a measured structure had an imaginary mode, and in 7 crystals whose lowest mode was at 20i to 73i cm⁻¹, VASP's lay within 9 cm⁻¹ of it."}, "notes": ["Wavevectors q are in the reciprocal axes of the conventional cell.", "The remaining notes are on the crystal's structure and ground state.", "r²SCAN+U can choose the wrong magnetic order, or give one to a crystal that really has none."], "caution": "Some of these results are doubtful; see the notes after them.", "structure": {"cell": {"a": 12.495, "b": 6.1, "c": 7.482, "beta": 108.69}, "sites": [["Ag", "2a", 0, 0, 0], ["Ag", "4i", 0.2948, 0, 0.106], ["Ag", "4i", 0.3007, 0, 0.6908], ["Co", "4h", 0, 0.2487, 0.5], ["F", "4i", -0.0063, 0, 0.3292], ["F", "4i", 0.5037, 0, 0.6759], ["F", "8j", 0.1345, 0.2344, 0.0663], ["F", "8j", 0.1549, 0.2637, 0.5726]], "relaxed_in": "r²SCAN+U (U = 2.3 eV on Co)", "starting_structure": "a calculated one from the Alexandria database"}, "values": {"conductivity_W_per_m_K": null}, "ground_state": {"method": "r²SCAN+U", "program": "our DFT code", "energy_above_hull_meV_per_atom": 21, "magnetic_order": "antiferromagnetic"}, "notes_on_the_results": {"notes": ["No conductivity was calculated, since the Boltzmann equation needs every phonon to be real.", "With so small a gap the electrons are smeared by 0.15 eV, as a metal's are, which can put some of them across it.", "There are imaginary modes at 6 of the 6 wavevectors that were calculated. The lowest calculated mode is 745i cm⁻¹ at q = (0, 0, 1/2). It has 100% of its kinetic energy on F. F moves furthest. So the crystal, as calculated, would distort at 0 K. But the noise in the force constants is put at 1.19 eV/Å², far above the usual. With a Hubbard U that can mean that the slightest shifts rearrange the electrons, so that the forces aren't proportional to them. The size of that frequency then means little.", "With a Hubbard U, so large an imaginary mode, beside unusually noisy force constants, probably means that the electrons' calculated state is itself unstable, or nearly so, to an order of charges or orbitals that its cell or symmetry leaves out. It then doesn't show that the real crystal distorts. So none of its frequencies counts as a value.", "The remaining notes are on the crystal's structure and ground state.", "The crystal has moments on Ag, which has no U, and in our tests on such compounds so narrow a gap in r²SCAN+U was typically a seventh of HSE06's."]}, "run_times": {"this_property": ["Our DFT code, r²SCAN+U single point, 150 runs (spin-polarised): from 2.1 min (38 atoms, 96 k-points) to 20 min (76 atoms, 48 k-points) on 16 vCPUs (AMD EPYC), summing to 25 h.", "phonopy, phonon spectrum and thermal properties from given force constants (19 atoms): 3 s on 4 vCPUs (AMD EPYC).", "phonopy, phonon density of states from given force constants (19 atoms): 2 s on 4 vCPUs (AMD EPYC).", "Together these used 404 vCPU-hours."]}}